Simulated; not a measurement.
{"fragment": "Mo(NH2)(PF3)5", "formula": "MoP5H2NF15", "face": "β-Mo₂N(001)", "about": "Part of a network of reactions for the thermal atomic layer deposition of Mo2N on itself. The slab was cut from the crystal at rev-vdW-DF2's lattice (a = 4.244, c = 7.987 Å), and is 10.3 Å thick, with its lowest 67% of atoms held and Mo and N outermost. In rev-vdW-DF2 it had the lowest surface energy of 12 endings with the film's own formula, of 8 low-index faces that aren't polar, each in its smallest cell. In rev-vdW-DF2's tests of this slab with Cl, CO and an adatom, a finer k-mesh than the energies' moved an energy of adsorption by up to 0.03 eV (1.3%), a wider cell (where the site was the same) by 0.01 eV (0.4%), and more held layers by 0.01 eV (0.6%), where the percentages are of those energies' mean size. In rev-vdW-DF2 3.5% of the bulk crystal's phonon modes are imaginary, down to 125i cm⁻¹, so it may distort, though this slab didn't. By that functional's static energies this ending would take up more N wherever the film is stable, so a lone fragment here binds to a face that would probably be partly covered. Vibrations are taken on a rigid slab, so by the reduced mass the stretch of a bond to one of its N, other than H's, can be a quarter or more too low. The film is taken to be this form of the crystal, though it may grow in another, or be amorphous.", "method": "Plane-wave PAW DFT. rev-vdW-DF2 made the structures and vibrations, from starts that learned potentials proposed, and r²SCAN+rVV10, optB88-vdW and RPBE are single points on those structures. optB88-vdW is close kin to rev-vdW-DF2, so their agreement shows little, and RPBE has no dispersion, so it binds large fragments too weakly. A star marks what is adsorbed. Each fragment is alone in its cell on a clean face, where a film that grows is crowded and rough. Energies are electronic, with no zero-point energy unless they say so. The slab is Mo108N54, with its lowest 108 atoms held, in a cell of 1.62 nm² by 30 Å, with a dipole correction. Its k-mesh is 2×2 shifted for structures and 2×2 shifted for energies, which are extrapolated from a Gaussian smearing of 0.2 eV. Each energy had a search for lower electronic states. rev-vdW-DF2's also tested for a magnet, and the other methods have spin only where it found one. Free molecules and solids were relaxed in rev-vdW-DF2 too, in cells and meshes of their own, and each method has one cutoff for them and the slab. Atoms count as bonded within 1.22 times the sum of their covalent radii plus 0.1 Å, and hollows of different stacking aren't told apart. Wavenumbers are with the slab held still, so by the reduced mass the stretch of a bond to one of its atoms is too low, by up to about half where that atom is much the lighter.", "search": "The learned potential PET-MAD relaxed 112 starts, which were made by docking it at random sites. It then tried 96 changes to the lowest. Another learned potential relaxed 144 more starts. DFT relaxed 4 of the proposed structures.", "known_errors": ["Against 9 binding energies of H, O and small molecules on Ru, Rh and Ir, derived from measurements, the mean absolute error was 0.33 eV (29% of the mean size) in rev-vdW-DF2, 0.49 (43%) in r²SCAN+rVV10, 0.33 (29%) in optB88-vdW and 0.29 (25%) in RPBE. In rev-vdW-DF2, all of them were too strong. RPBE's error is mostly that of NH₃ and two alkanes, which it binds too weakly or not at all. In rev-vdW-DF2, 7 differences between them of over 0.2 eV (0.61 on average) were 25% off, and 100% had the right sign. So rev-vdW-DF2 missed our pass mark (0.2 eV and 25%, with differences under 50% off and 85% right in sign). Trends between faces are barely tested. No measured case had a halogen, a precursor or a large ligand, or was on Mo or a compound.", "In all 26 whole reactions that were checked against tabulated enthalpies (of metal halides, carbonyls and RuO₄), all four methods put the way from the gaseous precursor to the film too far uphill, by a mean 1.6 to 1.9 eV a molecule (47% to 57% of the mean size). Their spread doesn't show this error, and how it's shared among the steps is unknown.", "A random 75 early fragments were searched again, about three times as hard and from another seed. In rev-vdW-DF2 that found a state over 0.1 eV lower (3% of a mean formation energy) in 6 of them, by at most 0.8 eV. The larger ones among them had had about 50 to 65 starts on PET-MAD, where later ones have 112."], "first_starts_that_became_something_else_on_PET-MAD": {"Mo(PF3NH2)(PF3)4*": 12, "Mo(NH2)(PF2)2(PF3)3* + 2 F*": 11, "Mo(NH2)(PF2)(PF3)4* + F*": 6, "Mo(PF3NH2)(PF2)2(PF3)2* + 2 F*": 5, "others": 63}, "formation_energy_eV": {"reaction": "Mo(solid) + 15 HF(g) + 5 PH3(g) + NH3(g) → Mo(NH2)(PF3)5* + 15.5 H2(g)", "rev-vdW-DF2": -11.25, "r²SCAN+rVV10": -12.79, "optB88-vdW": -12.36, "RPBE": -6.46, "range": "6.33 eV, 59% of their mean size (1.54 eV without RPBE)", "signs": "agree"}, "in_rev-vdW-DF2": {"bonded": "F to 1 Mo (×3); N to 1 Mo", "bonds_to_the_slab_Å": {"F2–Mo(s)": [2.41], "F4–Mo(s)": [2.56], "F21–Mo(s)": [2.45], "N22–Mo(s)": [2.19]}, "own_bonds_Å": {"Mo1–P3": 2.3, "F2–P3": 1.65, "P3–F4": 1.63, "P3–F5": 1.58, "Mo1–P7": 2.3, "F6–P7": 1.59, "P7–F8": 1.59, "P7–F9": 1.59, "Mo1–P11": 2.37, "F10–P11": 1.59, "P11–F12": 1.57, "P11–F13": 1.58, "Mo1–P15": 2.38, "F14–P15": 1.59, "P15–F16": 1.58, "P15–F17": 1.57, "Mo1–P19": 2.32, "F18–P19": 1.6, "P19–F20": 1.58, "P19–F21": 1.63, "Mo1–N22": 2.32}, "bader_charge_e": -0.83, "bader_charges_e": {"Mo1": 0.74, "F2": -0.81, "P3": 2.08, "F4": -0.82, "F5": -0.78, "F6": -0.8, "P7": 2.17, "F8": -0.8, "F9": -0.8, "F10": -0.81, "P11": 2.24, "F12": -0.79, "F13": -0.79, "F14": -0.8, "P15": 2.26, "F16": -0.79, "F17": -0.79, "F18": -0.81, "P19": 2.15, "F20": -0.79, "F21": -0.82, "N22": -1.16}, "work_function_eV": {"clean": 4.16, "with_it": 4.65}, "d_band_centre_of_the_bonded_atoms_when_clean_eV": -0.31, "largest_move_of_a_slab_atom_Å": 0.1, "wavenumbers_cm-1": "14 21 24 28 29 32 39 42 51 61 64 67 79 85 86 95 96 130 154 169 184 189 192 199 202 205 210 214 215 219 223 277 308 313 320 330 343 344 354 356 366 368 393 395 404 458 461 466 475 478 484 501 621 647 692 752 770 784 791 792 800 814 823 825 838 853 889 907 926 1491 3295 3363", "poses_and_their_eV_above_it_on_the_structures_mesh": [["F to 1 Mo (×3); N to 1 Mo", 0.0], ["F to 1 Mo (×2); N to 1 Mo", 0.09], ["F to 1 Mo (×2); N to 1 Mo", 0.15]], "structure_Å": "Mo1 0.00 0.00 3.95; F2 -2.28 -1.68 2.05; P3 -1.03 -1.88 3.10; F4 -0.29 -3.05 2.25; F5 -1.82 -2.88 4.02; F6 0.73 -2.59 6.00; P7 0.20 -1.09 5.96; F8 1.16 -0.54 7.10; F9 -1.07 -1.33 6.88; F10 -2.92 1.74 3.54; P11 -2.17 0.75 4.53; F12 -2.41 1.56 5.86; F13 -3.35 -0.29 4.70; F14 1.20 3.22 3.99; P15 0.97 1.94 4.91; F16 2.42 1.86 5.52; F17 0.28 2.67 6.13; F18 3.23 0.40 2.83; P19 2.14 -0.66 3.33; F20 3.10 -1.46 4.29; F21 2.33 -1.68 2.07; N22 -0.20 1.19 1.96; H23 0.52 1.92 2.03; H24 -1.07 1.72 2.07; Mo(s) -2.30 -1.48 -0.35; Mo(s) -0.17 -3.59 -0.25; Mo(s) 1.99 -1.48 -0.35; Mo(s) -0.17 0.69 -0.17"}, "run_times": ["a search for a fragment's poses with the learned potential PET-MAD (186 atoms): 2,679 s on 16 vCPUs (AMD EPYC).", "relaxations with a learned potential, and not DFT (186 atoms): 38 s on one shared H100.", "rev-vdW-DF2 relaxation of a slab, 5 runs (162 to 186 atoms): 446 to 1,497 s each on 16 vCPUs (AMD EPYC, Intel Xeon).", "rev-vdW-DF2 single point on a slab, with a search for lower electronic states, 3 runs (162 to 186 atoms): 199 to 948 s each on 16 vCPUs (AMD EPYC, Intel Xeon).", "r²SCAN+rVV10 single point on a slab, with a search for lower electronic states, 2 runs (162 to 186 atoms): 467 to 519 s each on 16 vCPUs (AMD EPYC, Intel Xeon).", "optB88-vdW single point on a slab, with a search for lower electronic states, 2 runs (162 to 186 atoms): 121 to 436 s each on 16 vCPUs (AMD EPYC, Intel Xeon).", "RPBE single point on a slab, with a search for lower electronic states, 2 runs (162 to 186 atoms): 101 to 173 s each on 16 vCPUs (Intel Xeon).", "rev-vdW-DF2 force constants of an adsorbate by finite differences in the DFT code, 4 runs (186 atoms): 2,377 to 3,690 s each on 16 vCPUs (AMD EPYC, Intel Xeon)."]}